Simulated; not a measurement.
{"formula": "CaPd3F9", "space_group": "Cc", "property": "band gap and magnetic moments under pressure", "method": {"name": "r²SCAN, from cells of slightly less and more volume with the shape and atoms relaxed, at 0 K", "program": "dft", "known_error": "In our tests of r²SCAN on nine mostly stiff crystals without moments, the gap's dE/d ln V was on average 1.0 eV from the measured one and its dE/dP 7 meV per GPa, though a soft crystal's error per GPa can be many times that, and those tests say nothing of a magnet's slopes."}, "notes": ["The remaining notes are on the crystal's structure and ground state.", "r²SCAN can choose the wrong magnetic order, or give one to a crystal that really has none."], "caution": "The crystal's structure or ground state is in some doubt; see the notes after the results.", "values": {"gap_slope_with_pressure_meV_per_GPa": -33.1, "gap_slope_with_log_volume_eV": 1.32, "least_direct_gap_slope_with_log_volume_eV": 1.07, "log_moment_slope_with_log_volume": -0.09, "hydrostatic_bulk_modulus_GPa": 40.0}, "structure": {"cell": {"a": 16.417, "b": 4.981, "c": 11.683, "beta": 128.84}, "sites": [["Ca", "4a", 0, 0.1899, 0], ["Pd", "4a", 0.1072, 0.2924, 0.4019], ["Pd", "4a", 0.2497, 0.0762, 0.2641], ["Pd", "4a", 0.3819, 0.2529, 0.1188], ["F", "4a", 0.018, 0.4317, 0.7207], ["F", "4a", 0.08, 0.4317, 0.5409], ["F", "4a", 0.1229, 0.094, 0.2497], ["F", "4a", 0.158, 0.05, 0.0494], ["F", "4a", 0.2498, 0.4564, 0.0197], ["F", "4a", 0.3409, 0.1093, 0.4777], ["F", "4a", 0.3758, 0.0866, 0.2737], ["F", "4a", 0.3915, 0.3848, 0.9704], ["F", "4a", 0.4708, 0.4536, 0.7975]], "relaxed_in": "r²SCAN", "starting_structure": "a calculated one from the Alexandria database"}, "ground_state": {"method": "r²SCAN", "program": "dft", "energy_above_hull_meV_per_atom": 98, "band_gap_eV": 0.85, "magnetic_order": "antiferromagnetic"}, "notes_on_the_results": {"notes": ["With 2% less and more volume (steps of 0.02 in ln V), and the shape and atoms relaxed, in the same magnetic order, the pressure changes by +0.83 and −0.77 GPa, which is a bulk modulus of 40.0 GPa. Each 1% of volume changes a by 0.04%, b by 0.65% and c by 0.29%, and the angles too.", "The r²SCAN gap changes by −26 meV when squeezed and by +27 meV when stretched, so dE/d ln V is 1.32 eV and dE/dP is −33.1 meV per GPa.", "The least direct gap changes by −21 meV when squeezed and by +22 meV when stretched, so its dE/d ln V is 1.07 eV and its dE/dP is −26.8 meV per GPa.", "The integral of the spin density's size, which is 0.22 μB per atom, changes by +0.18% when squeezed and by −0.17% when stretched, so d ln m/d ln V is −0.09.", "The remaining notes are on the crystal's structure and ground state.", "The crystal's relaxation moved far from the starting structure.", "Without a U, the gap in r²SCAN of a compound with moments on an open d shell can be several times too narrow."]}, "run_times": {"this_property": ["r²SCAN relaxation in a fixed cell, 9 runs (26 atoms, 120 k-points, spin-polarised): from 1.9 min (5 steps) to 9.8 min (9 steps) on 16 vCPUs, summing to 61 min.", "r²SCAN single point with band energies, 3 runs (26 atoms, 120 k-points, spin-polarised): from 1.8 min (bands at 87 k-points) to 3.1 min (bands at 69 k-points) on 16 vCPUs (Intel Xeon), summing to 6.9 min.", "Together these used 18 vCPU-hours."]}}